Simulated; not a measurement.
{"property": "capture of carriers at a defect's level", "host": "silicon", "formula": "Si", "space_group": "Fd-3m", "defect": "an interstitial Cd", "symbol": "Cd_i", "level": "(+1/0)", "method": "Every value is calculated by DFT, and not measured, in our plane-wave PAW DFT code. Each is under its method's name: the screened hybrid HSE06; DD-r²SCAN, which is r²SCAN with a share of 1/ε∞ = 0.089 of unscreened exact exchange; the middle-range hybrid HISS; or plain r²SCAN, whose gap is too narrow. The cell has 216 sites, on r²SCAN's lattice, with a shifted 2×2×2 k-mesh and smooth cutoffs centred on 300 eV (HSE06 and HISS) and 390 eV (DD-r²SCAN and r²SCAN). Each charge's start came from a search of many sites, shapes and spins in r²SCAN and HSE06. HSE06 relaxed those starts. To find two states that a downhill path joins, one charge's structure is then given the other charge and relaxed. Each method relaxed both states at those spins, and followed each along the line through the minima, with closed shells kept unpolarised. Lower electronic states were searched for at both minima's structures, and not at the other points. The points take a looser SCF tolerance than the default, which moved a test's energy by under 0.2 meV. Where the carrier leaves its orbital on the defect, the difference of the two curves is extended as a straight line. Levels have Kumagai and Oba's correction (Phys. Rev. B 89, 195205), and count from that method's own band edges. Cross-sections follow Alkauskas, Yan and Van de Walle (Phys. Rev. B 90, 075202), on each method's anharmonic curves. All take HSE06's electron–phonon coupling with the bands within 26 meV of the edge, uncorrected for the cell's charge, and a point charge's Sommerfeld factor at HSE06's harmonic mean mass. That analysis is by our own code. There is no spin–orbit coupling, dispersion term, vibrational entropy or narrowing of the gap by vibrations.", "lab_check": {"result": "This kind missed most of the marks that were set before it was compared with measurements. Only its levels passed. The figures are HSE06's, mostly for Si, Ge and GaN, and no gate oxide or silicon nitride was checked.", "levels": "Passed in HSE06 and DD-r²SCAN, and missed in the other two. 55 of 57 were found, and missed by 0.13 eV on average (10% of the gap), and by up to 0.67. DD-r²SCAN's missed by 0.13, HISS's by 0.18 and r²SCAN's by 0.28. Differences within a host missed by 0.14 eV, which is 90% of their mean size, though those over 0.2 eV had the right sign in 93% of pairs. The only three in oxides (Ga₂O₃ and ZnO) were all about 0.4 eV too shallow (34 to 71% of their depth). HSE06's gaps of GaN and AlN are 8% too narrow, and the other hybrids' 5 to 16% too wide. Oxides' gaps may be further off.", "relaxation_energies": "Missed. 20 were too large by 0.17 eV on average (53% of the measured mean), as an offset and not a factor, and the other hybrids' were larger still. In GaN about 0.07 eV of that comes from how the measured ones are defined. Changes within a host were good to 28%, and those over 0.1 eV had the right sign in 96% of pairs. Ten phonon energies were 37% too low, largely as they leave out the ions beyond the cell.", "light": "Missed. All 16 energies were too low, by 0.45 eV on average (17%; DD-r²SCAN's missed by 12% and HISS's by 11%) and by up to 1.3 in ZnO, though changes over 0.2 eV within a host all had the right sign. Ten widths in GaN were within 11% on average, but their order was unreliable.", "cross_sections": "Missed badly. 30 of 44 got a value. The 16 that release under three times their relaxation energy were off by a median factor of 10, and by up to 10⁵. The other 14 were off by a median factor of about 6,000, and by up to 10¹⁰ or more, nearly all too low, as were all 7 at attractive centres.", "barriers": "Missed. The cross-sections' own had a value for only 11, which missed by 0.02 eV on average, or as much as their size. Of the 16 classical barriers on the curves, 8 were under 0.1 eV, and the rest were 0.12 to 2.3 eV. So a high barrier or a small cross-section here doesn't show that the real capture is slow."}, "known_error": "A random sample, of 69 levels of 25 defects, was repeated in HSE06 in a cell about twice as large, at one k-point. In gaps over 2 eV the levels moved by 0.3% of the gap on average, the relaxation energies by 1.5% of their mean and the barriers by 5% of theirs. In narrower gaps those were 1.3%, 7% and 27%, the last mostly in a few cases. Cross-sections typically moved under twofold, but at worst by over 10⁵ (in Ge). By the later, fuller set of those repeats, about one in nine distances between the minima, and one in seven Huang–Rhys factors, moved by 10% or more. Searching 26 crossings in all coordinates changed their barriers by about 20% of their mean, and lowered 5 by over 0.1 eV. In a small cell, VASP's HSE06 repeated 172 sums of the two relaxation energies to 0.3% of their mean in the wider gaps, and to 0.5% in the narrower. In one more it ended in another electronic state, and was 55% higher. A barrier that rests on an extended curve is rough. Searching 47 defects again, with three times the random moves, found a state that was over 0.1 eV lower at 5 of their 154 stable charges (3%), all in oxides.", "definitions": "Q is the mass-weighted distance along the straight line from the higher charge's minimum (x = 0) to the lower's (x = 1). A charge's relaxation energy is its energy at the other's structure above its own minimum. Its phonon energy is from the cell's curvature along Q about that minimum, and its Huang–Rhys factor counts the phonons in its relaxation. A barrier on the curves is the least classical energy at which the two states meet, with the carrier at its band's edge. Tunnelling or a crossing off the line can make a real activation energy far lower, and a repulsive centre's field adds to it. Marcus's is (released − λ)²/4λ, for the mean relaxation energy λ, where the two are within twofold. A capture is inverted if it releases more than the final charge's relaxation energy. Light's energies are vertical ones, between the level and that band's edge. They're given where they lie in the gap and both charges keep the carrier on the defect, and don't show that it glows. A width is at half height, for a Gaussian. It takes one vibration along the line for all those in the cell, and so is narrower than they would give wherever soft and stiff ones both take part. A cross-section is for direct capture by many phonons alone, into one final structure, and is the coefficient over √(3kT/m), with the density-of-states mass. It leaves out capture through excited or hydrogen-like states, other vibrations, Auger capture and light, so a real one can be far larger. The carrier is taken to be in its band, though many oxides trap holes by themselves. A host's atom between the sites, with an empty site beside it, has sometimes just swung aside by about 1 Å, with its bonds whole. A small v is a vacancy.", "notes_with_values_in_HSE06_unless_they_name_another_method": ["Some of these results are doubtful; see the notes after them."], "band_gap_eV": {"HSE06": 1.14, "DD-r²SCAN": 1.15, "HISS": 1.42, "r²SCAN": 0.77}, "level_above_valence_band_eV": {"HSE06": 0.91, "DD-r²SCAN": 0.87, "HISS": 1.18, "r²SCAN": 0.58}, "distance_between_the_minima_u½Å": {"HSE06": 0.25, "DD-r²SCAN": 0.25, "HISS": 0.24, "r²SCAN": 0.23}, "longest_move_of_an_atom_Å": {"HSE06": 0.01, "DD-r²SCAN": 0.01, "HISS": 0.01, "r²SCAN": 0.01}, "states": [{"charge": 1, "net_spin_μB": 1, "structure_in_HSE06": "One Cd lies between the sites, with 10 Si at 2.54 to 2.80 Å.", "relaxation_energy_eV": {"HSE06": 0.01, "DD-r²SCAN": 0.01, "HISS": 0.01, "r²SCAN": 0.01}, "phonon_energy_meV": {"HSE06": 32, "DD-r²SCAN": 32, "HISS": 34, "r²SCAN": 32}, "Huang_Rhys_factor": {"HSE06": 0.24, "DD-r²SCAN": 0.24, "HISS": 0.23, "r²SCAN": 0.21}}, {"charge": 0, "net_spin_μB": 0, "structure_in_HSE06": "One Cd lies between the sites, with 10 Si at 2.54 to 2.79 Å.", "relaxation_energy_eV": {"HSE06": 0.01, "DD-r²SCAN": 0.01, "HISS": 0.01, "r²SCAN": 0.01}, "phonon_energy_meV": {"HSE06": 31, "DD-r²SCAN": 32, "HISS": 33, "r²SCAN": 32}, "Huang_Rhys_factor": {"HSE06": 0.24, "DD-r²SCAN": 0.24, "HISS": 0.23, "r²SCAN": 0.2}}], "electron_capture": {"reaction": "Cd_i(+1) + e⁻ → Cd_i(0)", "centre": "attractive", "energy_released_eV": {"HSE06": 0.23, "DD-r²SCAN": 0.28, "HISS": 0.24, "r²SCAN": 0.2}, "barrier_on_the_curves_eV": {"HSE06": "over 2.5", "DD-r²SCAN": "over 2.5", "HISS": "over 2.5", "r²SCAN": "not found, as too few points count"}, "Marcus's_barrier_eV": {"HSE06": 1.57, "DD-r²SCAN": 2.41, "HISS": 1.66, "r²SCAN": 1.35}, "emitted_light_eV": {"HSE06": 0.22, "DD-r²SCAN": 0.27, "HISS": 0.23, "r²SCAN": 0.19}, "its_width_at_0_K_eV": {"HSE06": 0.04, "DD-r²SCAN": 0.04, "HISS": 0.04, "r²SCAN": 0.03}, "absorbed_light_that_frees_the_carrier_eV": {"HSE06": 0.24, "DD-r²SCAN": 0.29, "HISS": 0.24, "r²SCAN": 0.2}, "no_cross_section": "No usable electron–phonon coupling was obtained."}, "hole_capture": {"reaction": "Cd_i(0) + h⁺ → Cd_i(+1)", "centre": "neutral", "energy_released_eV": {"HSE06": 0.91, "DD-r²SCAN": 0.87, "HISS": 1.18, "r²SCAN": 0.58}, "barrier_on_the_curves_eV": {"HSE06": "over 2.5", "DD-r²SCAN": "over 2.5", "HISS": "over 2.5", "r²SCAN": "over 2.5"}, "Marcus's_barrier_eV": {"HSE06": "over 2.5", "DD-r²SCAN": "over 2.5", "HISS": "over 2.5", "r²SCAN": "over 2.5"}, "emitted_light_eV": {"HSE06": 0.9, "DD-r²SCAN": 0.86, "HISS": 1.17, "r²SCAN": 0.57}, "its_width_at_0_K_eV": {"HSE06": 0.04, "DD-r²SCAN": 0.04, "HISS": 0.04, "r²SCAN": 0.03}, "absorbed_light_that_frees_the_carrier_eV": {"HSE06": 0.92, "DD-r²SCAN": 0.87, "HISS": 1.19, "r²SCAN": 0.59}, "doubts_on_the_cross_section": "In HSE06 the capture releases over three times its relaxation energy, where one vibration gives far too little, and other routes usually take over. The coupling along the line is very weak, as it is where symmetry forbids it, so other vibrations, or a band just past the edge, may carry the capture.", "direct_multiphonon_cross_section_at_300_K_cm²": {"HSE06": "under 1e-24", "DD-r²SCAN": "under 1e-24", "HISS": "under 1e-24", "r²SCAN": "under 1e-24"}, "in_HSE06": {"coupling_eV_per_u½Å": 0.0003, "coupling_taken_at": "Cd_i(+1)", "Sommerfeld_factor_at_300_K": 1.0}}, "agreement_between_methods": {"the_level_lies": {"in the gap's upper half": "HSE06, DD-r²SCAN, HISS and r²SCAN"}, "the_lower_barrier_on_the_curves_is": {"neither, within 0.05 eV or both too high": "HSE06, DD-r²SCAN and HISS"}, "the_electron's_capture_is": {"inverted": "HSE06, DD-r²SCAN, HISS and r²SCAN"}, "the_hole's_capture_is": {"inverted": "HSE06, DD-r²SCAN, HISS and r²SCAN"}, "range_of_λ_among_the_hybrids_as_percent_of_its_mean": 2}, "atoms_in_HSE06": {"orbital_that_takes_the_carrier": "By Löwdin's projections at x = 0.5 and one k-point, which can make like atoms differ, it has 18% on Cd1 (mostly s), and 17% on the half of the atoms that is furthest from the defect.", "bonds_and_near_distances_that_change_most_Å_from_+1_to_0": ["Si9–Cd1 2.800 → 2.792", "Si10–Cd1 2.800 → 2.792", "Si8–Cd1 2.800 → 2.792", "Si5–Cd1 2.799 → 2.792", "Si6–Cd1 2.799 → 2.792", "Si7–Cd1 2.799 → 2.792"], "columns": "atom | place at x = 0, in Å from the defect's middle | move to x = 1, in Å | moments at x = 0 and 1, in μB", "nearest_atoms": ["Cd1 | 0.00 0.00 0.00 | 0.00 0.00 0.00 | 0.13 0.00", "Si1 | -1.47 1.46 1.46 | 0.00 0.00 0.00 | 0.03 0.00", "Si2 | 1.47 1.46 -1.47 | 0.00 0.00 0.00 | 0.03 0.00", "Si3 | 1.47 -1.47 1.47 | 0.00 0.00 0.00 | 0.03 0.00", "Si4 | -1.47 -1.47 -1.47 | 0.00 0.00 0.00 | 0.03 0.00", "Si5 | 2.80 0.00 0.00 | -0.01 0.00 0.00 | 0.02 0.00", "Si6 | 0.00 0.00 2.80 | 0.00 0.00 -0.01 | 0.02 0.00", "Si7 | 0.00 2.80 0.00 | 0.00 -0.01 0.00 | 0.02 0.00", "Si8 | -2.80 0.00 0.00 | 0.01 0.00 0.00 | 0.02 0.00", "Si9 | 0.00 -2.80 0.00 | 0.00 0.01 0.00 | 0.02 0.00", "Si10 | 0.00 0.00 -2.80 | 0.00 0.00 0.01 | 0.02 0.00", "Si11 | 2.73 -2.73 -2.73 | 0.00 0.01 0.01 | 0.00 0.00"]}, "curves_in_HSE06": {"columns": "x | Q in u½Å | the cell's energy in eV above its own minimum, of Cd_i(+1) | of Cd_i(0). Brackets mark a point that the curve leaves out, as one charge's electrons are changing their state there or before it, and a dash one that wasn't obtained.", "points": ["-18.23 | -4.64 | 2.599 | 2.797", "-13.37 | -3.40 | 1.399 | 1.563", "-8.74 | -2.22 | 0.600 | 0.720", "-4.22 | -1.07 | 0.140 | 0.207", "0.00 | 0.00 | 0.000 | 0.008", "0.50 | 0.13 | 0.002 | 0.002", "1.00 | 0.25 | 0.008 | 0.000", "5.28 | 1.34 | 0.219 | 0.140", "9.86 | 2.51 | 0.765 | 0.601", "14.52 | 3.69 | 1.661 | 1.401", "19.41 | 4.94 | 2.969 | 2.601"]}, "host_crystal": {"primitive_cell_Å": ["0.0000 2.7221 -2.7221", "-2.7221 -2.7221 0.0000", "0.0000 2.7221 2.7221"], "supercell_matrix": [[-3, -6, -3], [-3, 0, 3], [-3, 0, -3]], "nearest_image_Å": 16.3, "means_over_directions_in_HSE06": {"optical_permittivity": 11.22, "static_permittivity": 11.2}, "masses_of_one_band_and_valley_in_HSE06": {"electron": {"density_of_states": 0.32, "harmonic_mean": 0.26}, "hole": {"density_of_states": 0.57, "harmonic_mean": 0.22}}}, "notes_on_the_results": {"notes_with_values_in_HSE06_unless_they_name_another_method": ["Cd_i(+1) is never the lowest charge (a negative U), by at least 0.04 eV: +2 and 0 are equal at 0.55 eV from the valence band's edge.", "This Cd_i(0) lies 0.41 eV above the lowest that was found at that charge, and so is metastable. The level between the two charges' lowest states is at 0.51 eV from the valence band's edge."]}, "run_times": ["HSE06 relaxation and search for lower electronic states in our DFT code, 4 runs (217 atoms): 25 to 54 s each on one H200.", "HSE06 in our DFT code: both charges' relaxations, the points of both curves, and the searches for lower electronic states (217 atoms): 202 s on one H200.", "HSE06 relaxation of the perfect supercell, and band edges in the primitive cell, in our DFT code (216 atoms): 23 s on one H200.", "HSE06 electron–phonon couplings with the band edges in our DFT code (217 atoms): 216 s on one H200.", "DD-r²SCAN in our DFT code: both charges' relaxations, the points of both curves, and the searches for lower electronic states (217 atoms): 415 s on one H200.", "DD-r²SCAN relaxation of the perfect supercell, and band edges in the primitive cell, in our DFT code (216 atoms): 20 s on one H200.", "HISS in our DFT code: both charges' relaxations, the points of both curves, and the searches for lower electronic states (217 atoms): 267 s on one H200.", "HISS relaxation of the perfect supercell, and band edges in the primitive cell, in our DFT code (216 atoms): 29 s on one H100.", "r²SCAN in our DFT code: both charges' relaxations, the points of both curves, and the searches for lower electronic states (217 atoms): 2,543 s on 32 vCPUs (AMD EPYC).", "r²SCAN relaxation of the perfect supercell, and band edges in the primitive cell, in our DFT code (216 atoms): 44 s on 32 vCPUs (AMD EPYC)."]}